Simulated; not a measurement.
{"formula": "KHgCdF6", "space_group": "P312", "property": "band gap", "method": {"name": "HSE06, without phonons or spin–orbit coupling", "program": "The DFT code, with its own PAW data", "known_error": "We have no test on such magnets, and in our tests on 44 magnetic insulators of 3d metals HSE06 missed the measured gap by 0.7 eV on average."}, "notes": ["HSE06 with spin–orbit coupling isn't set up here for magnets.", "Spin–orbit coupling, which is left out, may change this gap.", "The remaining notes are on the crystal's structure and ground state.", "Without a U, r²SCAN can turn an insulating oxide or halide with moments into a metal.", "r²SCAN can give a metal moments that are too large, or that the real one lacks, and can choose the wrong order."], "caution": "The crystal's structure or ground state is in some doubt; see the notes after the results.", "values": {"band_gap_eV": 0.71, "gap_type": null, "least_direct_gap_eV": null, "band_gap_with_spin_orbit_eV": null, "sizes_of_the_largest_moments_within_atomic_spheres_μB": {"Hg": 0.33, "F": 0.18}}, "structure": {"cell": {"a": 5.953, "c": 5.329}, "sites": [["K", "1a", 0, 0, 0], ["Hg", "1d", "1/3", "2/3", 0.5], ["Cd", "1f", "2/3", "1/3", 0.5], ["F", "6l", 0.0041, 0.3694, 0.7139]], "relaxed_in": "r²SCAN", "starting_structure": "a calculated one from the Alexandria database"}, "ground_state": {"method": "r²SCAN", "program": "dft", "energy_above_hull_meV_per_atom": 107, "band_gap_eV": 0.0, "band_gap_with_spin_orbit_eV": 0.0, "magnetic_order": "ferromagnetic", "kind_of_order_is_decided_in_this_method": false}, "notes_on_the_results": {"notes": ["By itself the majority spin has a gap of 5.14 eV, and the minority spin one of 0.71.", "The band edges were sought over the whole zone, but the least direct gap wasn't.", "HSE06's state is the lowest that the DFT code found in a search among other orbitals, spin states and valences, in the ground state's cell and magnetic order.", "It lies 17 meV per atom below the state that HSE06 reaches without a search, which has no gap.", "Atoms of F whose moments are alike in size in r²SCAN, at about 0.12 μB, have from 0.01 to 0.18 μB in it.", "Its electrons have less symmetry than the structure, which wasn't relaxed in that state.", "A distortion would probably widen the gap.", "The search can miss a lower state, and doesn't try orders of the charges or orbitals that need a larger cell.", "The gap is from a k-mesh of 96 points, and changes by under 1% on one of 288.", "The structure was relaxed as a metal's, since r²SCAN leaves it no gap.", "The remaining notes are on the crystal's structure and ground state.", "The magnetic order is undecided, since the lowest states are too close to rank with confidence.", "The Hg ions lie on a symmetry axis and, by a rough count from the net moment, may have their d level partly filled. Uniform strains that split it led to no clearly lower state, but no run started from a Jahn–Teller distortion that alternates from ion to ion. So r²SCAN could have missed a gap that needs such a distortion, or an order of the orbitals or charges."]}, "run_times": {"this_property": ["HSE06 single point (9 atoms, 96 k-points, spin-polarised): 51 s on 16 vCPUs (Intel Xeon).", "HSE06 search for a lower state of the electrons (9 atoms, 96 k-points, spin-polarised): 18 min on 16 vCPUs (Intel Xeon).", "HSE06 single point with a search for the band edges (9 atoms, 96 k-points, spin-polarised): 1.7 min on 16 vCPUs (Intel Xeon).", "HSE06 single point with a search for the band edges, on a denser k-mesh (9 atoms, 288 k-points, spin-polarised): 4.7 min on 16 vCPUs (Intel Xeon).", "Together these used 6.6 vCPU-hours."]}}